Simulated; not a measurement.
{"formula": "GaAlTe3", "space_group": "Cc", "property": "point defect", "of": {"defect": "Al vacancy"}, "method": {"name": "r²SCAN+rVV10 supercell at one k-point, searched from several starting structures in PBEsol, corrected for its size, and set against HSE06's band edges", "program": "VASP 6.6.1, with our DFT code for the band edges and the permittivity, and pydefect 0.10.1 for the correction"}, "notes": ["Charges from +1 to −3 were calculated, in a supercell of 50 atoms whose images lie 11.7 Å apart. There, at one mean-value k-point, away from Γ, VASP relaxed 36 defect structures with PBEsol, and then, with r²SCAN+rVV10, the best at each charge that the defect held. A relaxation stops, often at its first step in the second functional, once it is predicted to gain under 4 meV more in the first or 8 meV in the second, and that gain is counted. One that runs out of steps may have up to 50 meV left. The size correction (after Kumagai and Oba) uses a static permittivity of 10.7 to 13.4 by axis.", "The remaining notes are on the crystal's structure and ground state.", "Without spin–orbit coupling, a narrow gap in r²SCAN+rVV10 of a compound of Sb, Te, Hg or Tl can be too wide as well as too narrow.", "With spin–orbit coupling a gap in r²SCAN+rVV10 is usually too narrow, so it needn't be nearer the real one than the gap without."], "caution": "Some of these results are doubtful; see the notes after them.", "structure": {"cell": {"a": 7.243, "b": 12.686, "c": 7.218, "beta": 108.55}, "sites": [["Ga", "4a", 0, 0.2505, 0], ["Al", "4a", 0.0284, 0.0866, 0.5042], ["Te", "4a", 0.3623, 0.4225, 0.6183], ["Te", "4a", 0.3894, 0.2375, 0.1119], ["Te", "4a", 0.3994, 0.083, 0.6456]], "relaxed_in": "r²SCAN+rVV10", "starting_structure": "a calculated one, made by putting other elements into a structure from the Materials Project or the Crystallography Open Database and relaxing it with the learned potential PET-OMat"}, "values": {"host_band_gap_eV": 1.4, "stable_charges": [-1, -2, -3], "further_charges_may_be_stable": true, "transition_levels": [{"charges": "-1/-2", "above_valence_band_eV": 1.01, "below_conduction_band_eV": 0.4}, {"charges": "-2/-3", "above_valence_band_eV": 1.25, "below_conduction_band_eV": 0.15}], "formation_energy_with_fermi_level_at_valence_band_top_eV": {"-1": 1.66, "-2": 2.67, "-3": 3.92}, "formation_energy_with_fermi_level_in_mid_gap_eV": 0.96, "growth_for_these_energies": {"favours_the_defect": "most", "chemical_potentials_from_elements_at_0_K_eV": {"Al": -1.24}, "in_equilibrium_with": ["solid Al₂Te₃ from the Materials Project", "solid Ga₂Te₃ from the Materials Project", "solid Ga₂Te₅ from the Materials Project"]}, "opposite_growth": {"chemical_potentials_from_elements_at_0_K_eV": {"Al": -1.02}, "in_equilibrium_with": ["solid Al₂Te₃ from the Materials Project", "solid Ga₂Te₃ from the Materials Project", "solid Ga₇Te₁₀ from the Materials Project"], "adds_to_formation_energy_eV": 0.21}, "unpaired_electrons": {"-1": 0, "-2": 1, "-3": 0}, "capture_of_a_carrier": {"charge_before": -2, "captures": "hole", "zero_phonon_line_eV": 1.01, "relaxation_energy_eV": 0.53, "mean_phonon_energy_meV": 7, "huang_rhys_factor": 74.7, "classical_barrier_to_nonradiative_capture_eV": 0.11, "emission_peak_if_radiative_eV": 0.48, "emission_width_at_300_K_eV": 0.39}}, "ground_state": {"method": "r²SCAN+rVV10", "program": "our DFT code", "energy_above_hull_meV_per_atom": 2, "magnetic_order": "none"}, "notes_on_the_results": {"notes": ["Aligned by the mean electrostatic potential, HSE06's valence-band top lies 0.23 eV below r²SCAN+rVV10's, and its conduction-band bottom 0.19 eV above r²SCAN+rVV10's, whose gap is 0.98 eV with the supercell's settings. These values leave out spin–orbit coupling, which narrows the ground state's gap by 0.15 eV. Unless it is said below, a deep level stays put while those edges move, so its depth changes by that edge's shift.", "At a charge of −3, its 4 nearest Te (at first 2.55 to 2.66 Å away) move about 0.2 Å inwards. At a charge of −2, with one unpaired electron and 83% of the atoms' spin on two Te, its 4 nearest Te (at first 2.55 to 2.66 Å away) move by 0.1 to 0.5 Å inwards. At a charge of −1, its 4 nearest Te (at first 2.55 to 2.66 Å away) move by up to 0.7 Å inwards, and two Te have formed a bond of 2.85 Å. At a charge of +1, one Te atom nearby moves 1.7 Å towards the site, and then has 1 Ga at 2.78 Å and 2 Te at 2.85 to 3.24 Å.", "These energies put the crystal 2 meV per atom above its competing phases of other formulas, which is within the functional's error, so it is taken as level with them, which narrows the chemical potentials' range or fixes them.", "At a charge of −2 the defect can capture a hole from the valence-band top, which frees 1.01 eV. The atoms then move, by 7.5 amu^½ Å in mass-weighted distance, and give 0.53 eV to phonons, so the emission peaks at 0.48 eV. Of that relaxation, 0.07 eV is the correction for the cell's size, mostly for the ions' polarisation beyond it. The motion and its forces are only those within the cell. By the forces that set off that motion, the phonons' mean energy is 7 meV, and so the Huang–Rhys factor is 75. That makes the band 0.14 eV wide at half its height in the cold, and 0.39 eV at 300 K. The two states' parabolas cross 0.11 eV up, which is the classical barrier to capture without light. Any error in HSE06's gap passes into these energies. Stiff modes rule the phonons' mean energy, so the Huang–Rhys factor is a lower bound. In our tests in GaN, this method's emission peaks were 0.15 to 0.9 eV too low.", "At a charge of −1 or above, the vacancy's holes can bond the anions around it in many ways. So further starting structures brought those anions together, or moved one towards the empty site. The most promising new structures, if any, were also relaxed in r²SCAN+rVV10, and count where it finds them clearly lower. A still lower one isn't ruled out. That near the conduction-band bottom, and at so high a charge, (−2/−3) may not lie in the gap at all, given the error of the correction for the cell's size.", "The energy at a charge of +1 turns on whether one of its orbitals shifts with a band edge from r²SCAN to HSE06, so neither that nor its levels are settled. Whether a charge more positive than −1 is stable isn't known, since that turns on an energy that this method can't give.", "These numbers aren't settled, and are only for information. With the Fermi level at the valence-band top, the formation energy came out at 1.33 eV at a charge of +1 and 1.51 eV at 0. Counted from the valence-band top, the runs put the level (+1/−1) at 0.17 eV.", "With the Fermi level less than 0.10 eV below the conduction-band bottom its energy is below zero, so it would form until it had pushed the Fermi level back.", "The size correction reaches 1.7 eV, so the energy at a charge of −3 is less sure. The level (−2/−3) lies inside r²SCAN's own conduction band, and would leave the gap if it moved with that edge to HSE06's. Only the nearest neighbours are listed, so longer bonds may be left out."], "on_the_method": {"known_error": "This sort of defect wasn't checked systematically, but donors' levels deeper than 0.1 eV were 0.4 eV from measured ones on average, and anion vacancies' 0.6 eV; formation energies were 0.5 eV off for Schottky and Frenkel pairs, nearly all in halides, and a like calculation of neutral oxygen vacancies was 0.8 eV off."}}, "run_times": {"this_property": ["Our DFT code, r²SCAN single point, 2 runs (10 atoms): 13 s (36 k-points) and 28 s (5×5×5 k-mesh) on 4 vCPUs.", "Our DFT code, r²SCAN single point with band energies (10 atoms, 36 k-points, bands at 79 k-points): 13 s on 16 vCPUs (AMD EPYC).", "Our DFT code, r²SCAN single point with band energies, 3 runs (10 atoms, 36 k-points): from 18 s (bands at 10 k-points) to 29 s (bands at 45 k-points) on 4 vCPUs (AMD EPYC), summing to 69 s.", "Our DFT code, HSE06 single point with band energies (10 atoms, 60 k-points, bands at 4 k-points): 3.8 min on 16 vCPUs (Intel Xeon).", "Our DFT code, r²SCAN single point with band energies (10 atoms, 4×4×4 k-mesh, bands at 4 k-points): 19 s on 4 vCPUs (Intel Xeon).", "Our DFT code, r²SCAN DFPT Γ-point phonons, permittivity and Born charges with their ground state (10 atoms, 80 k-points, 7×7×7 k-mesh for the density and further k-points of its own for the field's response): 6.0 min on 16 vCPUs (Intel Xeon).", "pydefect, finite-size charge corrections, 39 runs: 2 to 3 s each on 4 vCPUs (AMD EPYC), summing to 84 s.", "Its runs, timed or not, include those on the perfect crystal, and any on an element, but not those behind its hull of competing phases."]}}